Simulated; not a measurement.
{"formula": "Rb2Zn5Sb4", "space_group": "Cmcm", "property": "optical response and colour of a metal", "method": {"name": "r²SCAN+rVV10", "program": "dft", "known_error": "In our tests on 21 metals, its reflectance near 633 nm missed the measured one by 4 percentage points in the median, but by 19 to 28 in copper, TiN and AuAl₂, and in an earlier test by 38 in VN."}, "notes": ["The spectrum is that of independent particles, without local fields or spin–orbit coupling. The free electrons' damping isn't calculated, but taken as 0.1 eV. The transitions between bands are smeared by 0.1 eV, and their lifetimes, which would smooth peaks and dips, are left out.", "A reflectance is a flat surface's at normal incidence, and the colour is that of its mirror reflection in daylight. They and ε are means over polarisations. The film is free-standing and has that mean ε, and the sunlight is AM1.5G. The sphere is far smaller than the wavelength, and a value for a range is a mean over photon energy."], "caution": "Some of these results are doubtful; see the notes after them.", "values": {"unscreened_plasma_energy_of_free_electrons_eV": null, "polarisation_of_plasmon_and_onset": "none, as they are those of the mean ε", "lowest_plasmon_eV": null, "interband_onset_eV": 0.83, "reflectance_percent": {"450 nm": 50, "550 nm": 43, "633 nm": 44, "650 nm": 44}, "permittivity_at_633_nm": {"ε1": 16, "ε2": 14}, "interband_ε2": {"0.5 eV": 0.46, "0.75 eV": 0.77, "1 eV": 2.4, "1.25 eV": 6.2, "1.5 eV": 12, "2 eV": 14, "3 eV": 21, "5 eV": 7.2}, "colour_CIELAB": {"L*": 72, "a*": 2, "b*": -6, "C*": 6}, "sunlight_absorbed_by_an_opaque_piece_percent": 56, "daylight_through_a_10_nm_film_percent": 27, "width_of_hyperbolic_range_eV": 0.0, "absorption_of_a_small_sphere_in_water_um2_per_um3": {"400 to 700 nm": 7.9, "700 to 1350 nm": 1.9}, "mean_interband_ε2_from_800_to_2500_nm": 4.2}, "structure": {"cell": {"a": 12.339, "b": 7.53, "c": 12.392}, "sites": [["Rb", "8e", 0.2247, 0, 0], ["Zn", "4c", 0, 0.0064, 0.25], ["Zn", "8f", 0, 0.3426, 0.6102], ["Zn", "8g", 0.1403, 0.3953, 0.25], ["Sb", "8f", 0, 0.2751, 0.0986], ["Sb", "8g", 0.1597, 0.761, 0.25]], "relaxed_in": "r²SCAN+rVV10", "starting_structure": "a measured one from the Crystallography Open Database"}, "ground_state": {"method": "r²SCAN+rVV10", "program": "dft", "energy_above_hull_meV_per_atom": 0, "magnetic_order": "none"}, "notes_on_the_results": {"notes": ["In this method it is a semimetal, whose few free carriers depend on how the Fermi level is smeared. Their plasma energy comes out about 0.6 eV (0.7 along a, 0.5 along b and 0.6 along c), which is too rough to count as a value, and the plasmon gets none either.", "Up to 8 eV, the mean ε₂ of the transitions between bands has a local peak of 21 at 2.8 eV. It first reaches 1 at 0.83 eV.", "At 633 nm, depending on the polarisation, it reflects 42% along a, 48% along b and 41% along c, a contrast of 7 points.", "The absorption of a small sphere of it in water has no strong, clear peak between 0.5 and 5 eV, but rises to 73 μm² per μm³ by 5 eV. The sphere's plasmon needs ε₁ near −3.5 and a small ε₂.", "From 3.12 eV to 3.53 eV, ε₁ is negative for one polarisation and positive for another. But to count as hyperbolic it has to be larger in size than ε₂ in both, and no such range is 0.05 eV wide. Within that stretch it comes nearest at 3.42 eV, where ε is 2.9 + 20i along a, −2.5 + 17i along b and −1.1 + 21i along c.", "The remaining notes are on the crystal's structure and ground state.", "The ground state's bands, in r²SCAN+rVV10, touch or overlap only slightly, and that functional can close a real gap."]}, "run_times": {"this_property": ["r²SCAN+rVV10 single point with independent-particle optics (22 atoms, 108 k-points, 297 bands, k·p interpolation between the k-points): 1.7 min on 16 vCPUs (AMD EPYC)."]}}